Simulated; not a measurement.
{"step": "Al(CH3)3* → Al(CH3)2* + CH3*", "covered_by": "PF3*, 3 in the cell, or 2.9 a nm²", "face": "IrAl(110)", "about": "Part of a network of reactions for the thermal atomic layer deposition of IrAl on itself. The slab was cut from the crystal at rev-vdW-DF2's lattice (a = 3.006 Å), and is 6.5 Å thick, with its lowest 50% of atoms held and Al and Ir outermost. In rev-vdW-DF2 it had the lowest surface energy, by only 1 to 3%, of 8 endings of 5 low-index faces that aren't polar, each in its smallest cell, at chemical potentials midway between those of the film's equilibria with its two neighbouring solids. In rev-vdW-DF2's tests of this slab with Cl, CO and an adatom, a finer k-mesh than the energies' moved an energy of adsorption by up to 0.04 eV (2.2%), a wider cell (where the site was the same) by 0.02 eV (1.0%), and more held layers by 0.08 eV (4.1%), where the percentages are of those energies' mean size.", "method": "Plane-wave PAW DFT in our DFT code. rev-vdW-DF2 made the structures and vibrations, from starts that learned potentials proposed, and r²SCAN+rVV10, optB88-vdW and RPBE are single points on those structures. optB88-vdW is close kin to rev-vdW-DF2, so their agreement shows little. RPBE has no dispersion, so it binds large fragments too weakly, to the slab and to each other. A star marks what is adsorbed. Energies are electronic, with no zero-point energy unless they say so. PET-MAD ran with D3 dispersion. The slab is Al32Ir32, with its lowest 32 atoms held, in a cell of 1.02 nm² by 25 Å, with a dipole correction. Its k-mesh is 2×2 shifted for structures and 3×3 for energies, which are extrapolated from a Gaussian smearing of 0.2 eV. Each energy had a search for lower electronic states. rev-vdW-DF2's also tested for a magnet, and the other methods have spin only where it found one. In a bond or a structure the slab's atoms are marked (s) and the layer's (l), and z is from the slab's highest atom under the layer alone. Atoms count as bonded within 1.22 times the sum of their covalent radii plus 0.1 Å, and hollows of different stacking aren't told apart. Wavenumbers are with the slab held still, so by the reduced mass the stretch of a bond to one of its atoms is too low, by up to about half where that atom is much the lighter. The layer is held still too, so the stretch of a heavy atom's bond to one of its light atoms can be several times too low. The layer's copies are spectators, and whatever the equation names is added to them. Every structure has that same count, which stay whole on the slab but are arranged anew, and its energy is taken against the layer alone, as its own search arranged it, which needn't be the lowest way. What is added can squeeze the spectators into the rest of a small cell, which can cost more than on a wide face at this coverage. Only a metal atom that is added, bare or in a complex, may bond to spectators, and not if one of its ligands is their like. Any other bond to one counts as another species, and so as another step. Whether such a layer would form, or last at a process's temperature, isn't tested here. Each reactant and product is at its lowest found, in a cell of its own with the whole layer. But Al(CH3)3* was sought by landing the free molecule, so a lower form may lie behind a barrier. A path may pass through such a form, and the values still count from the given one.", "the_layer_alone_in_rev-vdW-DF2": {"copies_by_their_bonds": {"P to 1 Ir": 3}}, "search": "The learned potential PET-MAD began 18 scans and 40 guesses with the bonds half made, tried tops in 64 further arrangements of the spectators, and refined the lowest. DFT tried 2 of its lowest paths, and a lower one may exist. Moves between sites, of the spectators too, are taken to be faster than the step.", "known_errors": ["Against 15 barriers of small molecules on Ru, Rh, Ir and NiAl, derived from measurements (three are those of functionals that match molecular beams, one of them RPBE), the mean absolute error was 0.41 eV (46% of the mean size) in rev-vdW-DF2, 0.50 (55%) in r²SCAN+rVV10, 0.35 (39%) in optB88-vdW and 0.16 (18%) in RPBE. On average rev-vdW-DF2 put the 7 from the gas 0.56 eV (77%) too low, the 5 splittings on the surface 0.29 eV (31%) too low and the 3 recombinations 0.28 eV (22%) too high. In rev-vdW-DF2, 29 differences between them of over 0.2 eV (0.87 on average) were 58% off, and 86% had the right sign. So rev-vdW-DF2 missed our pass mark (0.2 eV and 25%, with differences under 50% off and 85% right in sign). RPBE met it. Trends between faces are barely tested. No measured case had a halogen, a precursor or a large ligand, or was on Mo or a silicide.", "In all 26 whole reactions that were checked against tabulated enthalpies (of metal halides, carbonyls and RuO₄), all four methods put the way from the gaseous precursor to the film too far uphill, by a mean 1.6 to 1.9 eV a molecule (47% to 57% of the mean size). Their spread doesn't show this error, and how it's shared among the steps is unknown.", "That check is of clean faces. Among spectators only two values were checked, water's binding among O on Ru and CO's barrier to burning among O on Rh (with 0.44 of a layer, against the measured 0.5), and the mean absolute error was 0.18 eV (20% of the mean size) in rev-vdW-DF2, 0.33 (37%) in r²SCAN+rVV10, 0.18 (21%) in optB88-vdW and 0.27 (30%) in RPBE. These are too few for a pass.", "A lower arrangement may exist. A fragment that is no step's reactant has seldom had such a start.", "Of 161 random states and tops on covered faces, a search twice as long from another seed found one lower by over 0.1 eV for 29 (18%), by 1.12 eV at most, and only a higher one for 25. It found one for 1 of the 2 that had none.", "In 14 random cases with no spin in the narrower cells, VASP's r²SCAN+rVV10 gave the saddles' heights over their two ends within 0.008 eV of this program's on average (1.0% of their mean size), and 0.04 eV at worst."], "outcome": "On the lowest proposed path DFT found no saddle, and its start relaxed straight to the products. The top is no stationary point: DFT relaxed it with its reacting coordinates held where PET-MAD's path was highest, and with springs on any other bond within the adsorbate that was about to part.", "top_above_the_reactants_eV": {"covered": {"rev-vdW-DF2": 0.11, "r²SCAN+rVV10": 0.02, "optB88-vdW": 0.13, "RPBE": 0.17, "range": "0.15 eV, 140% of their mean size (0.11 eV without RPBE)"}, "clean": {"rev-vdW-DF2": 0.0, "r²SCAN+rVV10": 0.0, "optB88-vdW": 0.0, "RPBE": 0.0}}, "top_above_the_free_molecule_eV": {"covered": {"rev-vdW-DF2": -1.29, "r²SCAN+rVV10": -1.72, "optB88-vdW": -1.28, "RPBE": 0.36, "range": "2.08 eV, 179% of their mean size (0.44 eV without RPBE)", "signs": "differ, but only by RPBE's"}, "clean": {"rev-vdW-DF2": -1.81, "r²SCAN+rVV10": -2.07, "optB88-vdW": -1.77, "RPBE": -0.77}}, "top_above_the_products_eV": {"covered": {"rev-vdW-DF2": 0.73, "r²SCAN+rVV10": 0.59, "optB88-vdW": 0.69, "RPBE": 1.09, "range": "0.50 eV, 65% of their mean size (0.14 eV without RPBE)"}, "clean": {"rev-vdW-DF2": 0.26, "r²SCAN+rVV10": 0.34, "optB88-vdW": 0.17, "RPBE": 0.28}}, "reaction_energy_eV": {"covered": {"rev-vdW-DF2": -0.62, "r²SCAN+rVV10": -0.56, "optB88-vdW": -0.56, "RPBE": -0.91, "range": "0.35 eV, 53% of their mean size (0.06 eV without RPBE)", "signs": "agree"}, "clean": {"rev-vdW-DF2": -0.26, "r²SCAN+rVV10": -0.34, "optB88-vdW": -0.17, "RPBE": -0.28}}, "entrance": "PET-MAD pressed the molecule through the layer onto the slab and lifted it off in several ways, and DFT relaxed only the highest point of the lowest one or two, with the height of its centre held and springs that keep its bonds from stretching far, which can raise it. A point whose layer then moved by over 0.8 Å is passed over, so the easiest way in may be lower. It lay 4.2 Å from the slab, and at -0.18 eV against the free molecule in rev-vdW-DF2. So no clear barrier over the gas was seen, but the potential may hide one further in. The layer moved by up to 0.5 Å in that relaxation, so a point further in may lie higher.", "rates": {"about": "By transition-state theory, at kT/h over the highest in free energy of the top and the two sides, with no tunnelling, diffusion or count of equivalent paths. Where two fragments meet, a constant is per site, and is to be multiplied by both coverages. The adsorbate's atoms vibrate harmonically on a rigid slab, with imaginary modes and those under 50 cm⁻¹ raised to that, which understates the entropy of what is loosely bound. They leave out the layer's own vibrations and the entropy of its arrangements.", "°C": [200, 300, 400], "forward": {"rev-vdW-DF2_zero_point_change_to_the_top_eV": -0.1, "rev-vdW-DF2_prefactor_over_the_top_at_300_°C_per_s": "2.2e+13", "log10_rate_constant_per_s": {"rev-vdW-DF2": [13.0, 13.1, 13.1], "r²SCAN+rVV10": [13.0, 13.1, 13.1], "optB88-vdW": [12.9, 13.0, 13.1], "RPBE": [12.5, 12.7, 12.9], "range": [0.5, 0.4, 0.2], "range_without_RPBE": [0.1, 0.1, 0.0]}}, "backward": {"rev-vdW-DF2_zero_point_change_to_the_top_eV": -0.08, "rev-vdW-DF2_prefactor_over_the_top_at_300_°C_per_s": "1.0e+12", "log10_rate_constant_per_s": {"rev-vdW-DF2": [4.9, 6.1, 7.0], "r²SCAN+rVV10": [5.5, 6.6, 7.4], "optB88-vdW": [5.5, 6.6, 7.5], "RPBE": [1.2, 3.2, 4.5], "range": [4.3, 3.4, 3.0], "range_without_RPBE": [0.6, 0.5, 0.5]}}, "from_the_gas": {"about": "Of an ideal gas that is trapped at every collision, and then either leaves or takes this step, on 15 sites a nm². It assumes a free way to where the path begins, which may be a ready hole in the layer, so the real chance may be orders of magnitude lower.", "collisions_per_site_and_s_at_10_Pa": [9500.0, 8600.0, 8000.0], "log10_chance_per_collision_if_the_way_in_is_free": {"rev-vdW-DF2": [0.0, 0.0, 0.0], "r²SCAN+rVV10": [0.0, 0.0, 0.0], "optB88-vdW": [0.0, 0.0, 0.0], "RPBE": [-10.3, -9.5, -8.9], "range": [10.3, 9.5, 8.9], "range_without_RPBE": [0.0, 0.0, 0.0]}}}, "in_rev-vdW-DF2": {"apart": {"Al(CH3)3*": "Al to 2 Al and 2 Ir; C to 1 Ir", "Al(CH3)2*": "Al to 2 Al and 2 Ir; C to 1 Ir", "CH3*": "C to 1 Ir"}, "along_the_path": {"top": {"eV_against_the_top_on_the_structures_mesh": 0.0, "parting_Al1–C10_Å": 3.9, "bonded": "Al to 1 Ir; C to 1 Al and 2 Ir"}, "after": {"eV_against_the_top_on_the_structures_mesh": -0.3, "parting_Al1–C10_Å": 3.01, "bonded": "Al to 1 Ir; C to 1 Ir"}}, "at_the_top": {"bonds_to_the_slab_Å": {"Al1–Ir(s)": [2.48], "C10–Al(s)": [2.29], "C10–Ir(s)": [2.41, 2.44]}, "own_bonds_Å": {"Al1–C2": 1.97, "Al1–C6": 1.97}, "bader_charge_e": 0.32, "bader_charges_e": {"Al1": 2.13, "C2": -0.72, "C6": -0.72, "C10": -0.52}, "work_function_eV": {"the_layer_alone": 5.23, "with_it": 4.98}, "wavenumbers_cm-1": "50i 72 84 115 140 154 162 187 197 227 253 297 311 423 543 577 585 601 620 661 718 1152 1170 1178 1320 1350 1388 1397 1402 1416 2835 2865 2920 2922 2981 2983 2986 3030 3034", "to_the_nearest_spectators_Å": ["H12–F(l) 2.16", "H4–F(l) 2.39", "Al1–F(l) 2.97"], "structure_Å": "Al1 0.00 0.00 2.22; C2 -1.23 1.01 3.38; H3 -1.54 0.31 4.18; H4 -2.15 1.39 2.92; H5 -0.72 1.85 3.87; C6 1.51 -0.69 3.29; H7 2.19 -1.40 2.79; H8 1.05 -1.24 4.13; H9 2.11 0.12 3.73; C10 2.73 2.74 1.66; H11 1.79 2.35 2.11; H12 3.56 2.19 2.13; H13 2.78 3.79 2.04; Ir(s) -0.41 -0.56 -0.16; Al(s) 3.95 1.86 -0.06; Ir(s) 1.29 1.96 -0.15; Ir(s) 2.93 4.26 -0.20; F(l) 4.58 0.56 3.09; F(l) -2.90 3.65 3.11; F(l) -1.53 -2.37 3.13"}}, "notes": ["The clean face's top is no saddle.", "In RPBE the reactant lies above the free molecule at this structure, so barriers and rates from that state mean little there."], "doubts": ["Some of these results are doubtful; see the notes after them."], "notes_on_the_results": {"doubts": ["Al(CH3)3* is 0.36 eV higher in rev-vdW-DF2 in the lowest pose found with no bond past the usual limit.", "In rev-vdW-DF2 2 of 8 starts of Al(CH3)3* didn't stay as they were. The lowest of those became Al(CH3)2* + CH3*, 0.19 eV below the given state, which may be short-lived.", "Al(CH3)3* on the clean face is 0.23 eV higher in rev-vdW-DF2 in the lowest pose found with no bond past the usual limit.", "In rev-vdW-DF2 1 of 4 starts of Al(CH3)3* on the clean face didn't stay as they were. The lowest of those became Al(CH3)2* + CH3*, 0.03 eV below the given state, which may be short-lived.", "Al(CH3)2* is 0.16 eV higher in rev-vdW-DF2 in the lowest pose found with no bond past the usual limit.", "Another path has a saddle in rev-vdW-DF2, at +0.13 eV from this top."]}, "run_times": ["a search for a fragment's layers with the learned potential PET-MAD (96 atoms): 1,671 s on 16 vCPUs (AMD EPYC).", "anneals by molecular dynamics, and relaxations with a learned potential, and not DFT (76 atoms): 103 s on one shared H100.", "relaxations with a learned potential, and not DFT (76 atoms): 1 s on one shared H100.", "rev-vdW-DF2 relaxation of a slab in our DFT code, 5 runs (76 atoms): 43 to 165 s each on 16 vCPUs (AMD EPYC, Intel Xeon).", "rev-vdW-DF2 single point on a slab in our DFT code, with a search for lower electronic states, 4 runs (76 to 89 atoms): 69 to 424 s each on 16 vCPUs (AMD EPYC, Intel Xeon).", "a search for a fragment's poses with the learned potential PET-MAD (77 atoms): 707 s on 16 vCPUs (Intel Xeon).", "a search for a step's saddles with the learned potential PET-MAD, 2 runs (77 to 89 atoms): 745 to 1,181 s each on 16 vCPUs (AMD EPYC).", "a search for a fragment's poses among spectators with the learned potential PET-MAD (89 atoms): 672 s on 16 vCPUs (Intel Xeon).", "rev-vdW-DF2 search for a saddle and its ends in our DFT code, with the learned potential PET-MAD choosing the steps (89 atoms): 2,738 s on 16 vCPUs (Intel Xeon).", "r²SCAN+rVV10 single point on a slab in our DFT code, with a search for lower electronic states, 2 runs (76 to 89 atoms): 322 to 325 s each on 16 vCPUs (Intel Xeon).", "optB88-vdW single point on a slab in our DFT code, with a search for lower electronic states, 2 runs (76 to 89 atoms): 57 to 88 s each on 16 vCPUs (Intel Xeon).", "RPBE single point on a slab in our DFT code, with a search for lower electronic states, 2 runs (76 to 89 atoms): 50 to 54 s each on 16 vCPUs (Intel Xeon).", "rev-vdW-DF2 force constants of an adsorbate by finite differences in our DFT code, 3 runs (89 atoms): 425 to 986 s each on 16 vCPUs (Intel Xeon)."]}